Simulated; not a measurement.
{"formula": "AgRuF6", "space_group": "R-3", "property": "band gap and magnetic moments under pressure", "method": {"name": "r²SCAN, from cells of slightly less and more volume with the shape and atoms relaxed, at 0 K", "program": "dft", "known_error": "In our tests of r²SCAN on nine mostly stiff crystals without moments, the gap's dE/d ln V was on average 1.0 eV from the measured one and its dE/dP 7 meV per GPa, though a soft crystal's error per GPa can be many times that, and those tests say nothing of a magnet's slopes."}, "notes": ["The remaining notes are on the crystal's structure and ground state.", "r²SCAN can choose the wrong magnetic order, or give one to a crystal that really has none."], "caution": "Some of these results are doubtful; see the notes after them.", "structure": {"cell": {"a": 5.192, "c": 15.069}, "sites": [["Ag", "3a", 0, 0, 0], ["Ru", "3b", 0, 0, 0.5], ["F", "18f", 0.0174, 0.3022, 0.4274]], "relaxed_in": "r²SCAN", "starting_structure": "a calculated one from the Alexandria database"}, "values": {"gap_slope_with_pressure_meV_per_GPa": -89.3, "gap_slope_with_log_volume_eV": 1.48, "least_direct_gap_slope_with_log_volume_eV": 0.89, "log_moment_slope_with_log_volume": 0.14, "hydrostatic_bulk_modulus_GPa": 16.6}, "ground_state": {"method": "r²SCAN", "program": "dft", "energy_above_hull_meV_per_atom": 0, "band_gap_eV": 1.01, "magnetic_order": "antiferromagnetic"}, "notes_on_the_results": {"notes": ["With 2% less and more volume (steps of 0.02 in ln V), and the shape and atoms relaxed, in the same magnetic order, the pressure changes by +0.35 and −0.31 GPa, which is a bulk modulus of 16.6 GPa. Each 1% of volume changes a by 0.40% and c by 0.20%.", "The r²SCAN gap changes by −28 meV when squeezed and by +31 meV when stretched, so dE/d ln V is 1.48 eV and dE/dP is −89.3 meV per GPa.", "The least direct gap changes by −15 meV when squeezed and by +21 meV when stretched, so its dE/d ln V is 0.89 eV and its dE/dP is −54.0 meV per GPa.", "The integral of the spin density's size, which is 0.37 μB per atom, changes by −0.28% when squeezed and by +0.29% when stretched, so d ln m/d ln V is 0.14.", "A slope of under 1 eV in the volume is within the method's error, so even its sign is unsure.", "The remaining notes are on the crystal's structure and ground state.", "Without a U, the gap in r²SCAN of a compound with moments on an open d shell can be several times too narrow.", "The ground state leaves out spin–orbit coupling, which is strong on Ru, and can change or remove the moments, and with them the order and any gap."]}, "run_times": {"this_property": ["r²SCAN relaxation in a fixed cell, 11 runs (16 atoms, 168 k-points, spin-polarised): from 31 s (2 steps) to 56 s (4 steps) on 16 vCPUs, summing to 7.9 min.", "r²SCAN single point with band energies, 3 runs (16 atoms, 168 k-points, bands at 95 k-points, spin-polarised): 26 to 27 s each on 16 vCPUs (AMD EPYC), summing to 79 s.", "Together these used 2.5 vCPU-hours."]}}